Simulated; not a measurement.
{"series": "recombinative desorption, as the cover of the other sites changes (reaction: H* + H* → H₂(g); crystal: Si₀.₇₅Ge₀.₂₅; face: (001)-2×1; strain: that of growth on Si; at neighbouring atoms of two dimers in one row (Si–H and Ge–H))", "what_changes": "the cover of the other sites", "about": "These values are gathered from the members' own records, and the series may have further members that aren't given here. A pair of members is compared in the methods that have both. The methods disagree on it if two put it in opposite orders, each by more than any stated margin, and it's otherwise too close to tell if one is within that margin. Signs are counted likewise. A percentage is null where the mean size is within the margin. Agreement between methods doesn't show that they're right.", "quantities": [{"quantity": "the barrier from the lowest earlier minimum on the surface to the saddle, in eV", "methods_and_checks": ["Plane-wave PAW DFT on slabs in the DFT code, with no zero-point terms. A learned potential proposed the structures, r²SCAN+rVV10 converged them, and any other method is a single point on those. This sort of step missed our check against measurements. Against 6 measured barriers to the desorption of H₂ from Si, Ge and diamond, and of HCl and HBr from Ge, with zero-point terms added and the lowest of our mechanisms for each, r²SCAN+rVV10 was off by 0.33 eV on average (15% of their mean size), and too high in 4. On the same structures the error was 0.34 eV (15%) in HSE06-D3(BJ), 0.43 eV (19%) in rev-vdW-DF2, 0.49 eV (21%) in RPBE. Of 8 differences over 0.3 eV between those cases, r²SCAN+rVV10 had the right sign in 8, and was off by 0.63 eV (39%) on average. Most of the references rest on desorption peaks with an assumed prefactor, and are uncertain by about 15%. The largest misses, on diamond, are each for one mechanism. RPBE has no dispersion term, so can put a state that dispersion binds, as it does a large adsorbed molecule, far too high. The methods' agreement is therefore also counted without it."], "members": [{"member": "H", "r²SCAN+rVV10": 2.03, "HSE06-D3(BJ)": 2.03, "rev-vdW-DF2": 1.74, "RPBE": 1.78}, {"member": "none", "r²SCAN+rVV10": 1.66, "HSE06-D3(BJ)": 1.68, "rev-vdW-DF2": 1.43, "RPBE": 1.45}], "agreement": {"margin": 0.03, "all methods but RPBE": {"on_each_member's_sign": {"agree": 2, "disagree": 0}, "on_each_pair's_order": {"agree": 1, "disagree": 0}}, "all methods": {"on_each_member's_sign": {"agree": 2, "disagree": 0}, "on_each_pair's_order": {"agree": 1, "disagree": 0}}, "HSE06-D3(BJ) against r²SCAN+rVV10": {"on_each_member's_sign": {"agree": 2, "disagree": 0}, "on_each_pair's_order": {"agree": 1, "disagree": 0}, "mean_difference": 0.01, "mean_absolute_difference_as_percent_of_the_mean_size": 0.5, "mean_absolute_difference_in_changes_between_members_as_percent_of_their_mean_size": 5.4}, "rev-vdW-DF2 against r²SCAN+rVV10": {"on_each_member's_sign": {"agree": 2, "disagree": 0}, "on_each_pair's_order": {"agree": 1, "disagree": 0}, "mean_difference": -0.26, "mean_absolute_difference_as_percent_of_the_mean_size": 14.1, "mean_absolute_difference_in_changes_between_members_as_percent_of_their_mean_size": 16.2}, "RPBE against r²SCAN+rVV10": {"on_each_member's_sign": {"agree": 2, "disagree": 0}, "on_each_pair's_order": {"agree": 1, "disagree": 0}, "mean_difference": -0.23, "mean_absolute_difference_as_percent_of_the_mean_size": 12.5, "mean_absolute_difference_in_changes_between_members_as_percent_of_their_mean_size": 10.8}}}, {"quantity": "the largest rise on the whole way from the reactants to the products, any desorption included, in eV", "methods_and_checks": ["Plane-wave PAW DFT on slabs in the DFT code, with no zero-point terms. A learned potential proposed the structures, r²SCAN+rVV10 converged them, and any other method is a single point on those. This sort of step missed our check against measurements. Against 6 measured barriers to the desorption of H₂ from Si, Ge and diamond, and of HCl and HBr from Ge, with zero-point terms added and the lowest of our mechanisms for each, r²SCAN+rVV10 was off by 0.33 eV on average (15% of their mean size), and too high in 4. On the same structures the error was 0.34 eV (15%) in HSE06-D3(BJ), 0.43 eV (19%) in rev-vdW-DF2, 0.49 eV (21%) in RPBE. Of 8 differences over 0.3 eV between those cases, r²SCAN+rVV10 had the right sign in 8, and was off by 0.63 eV (39%) on average. Most of the references rest on desorption peaks with an assumed prefactor, and are uncertain by about 15%. The largest misses, on diamond, are each for one mechanism. RPBE has no dispersion term, so can put a state that dispersion binds, as it does a large adsorbed molecule, far too high. The methods' agreement is therefore also counted without it."], "members": [{"member": "H", "r²SCAN+rVV10": 2.05, "HSE06-D3(BJ)": 2.09, "rev-vdW-DF2": 1.91, "RPBE": 1.79}, {"member": "none", "r²SCAN+rVV10": 1.66, "HSE06-D3(BJ)": 1.68, "rev-vdW-DF2": 1.43, "RPBE": 1.45}], "agreement": {"margin": 0.03, "all methods but RPBE": {"on_each_member's_sign": {"agree": 2, "disagree": 0}, "on_each_pair's_order": {"agree": 1, "disagree": 0}}, "all methods": {"on_each_member's_sign": {"agree": 2, "disagree": 0}, "on_each_pair's_order": {"agree": 1, "disagree": 0}}, "HSE06-D3(BJ) against r²SCAN+rVV10": {"on_each_member's_sign": {"agree": 2, "disagree": 0}, "on_each_pair's_order": {"agree": 1, "disagree": 0}, "mean_difference": 0.03, "mean_absolute_difference_as_percent_of_the_mean_size": 1.6, "mean_absolute_difference_in_changes_between_members_as_percent_of_their_mean_size": 5.1}, "rev-vdW-DF2 against r²SCAN+rVV10": {"on_each_member's_sign": {"agree": 2, "disagree": 0}, "on_each_pair's_order": {"agree": 1, "disagree": 0}, "mean_difference": -0.185, "mean_absolute_difference_as_percent_of_the_mean_size": 10.0, "mean_absolute_difference_in_changes_between_members_as_percent_of_their_mean_size": 23.1}, "RPBE against r²SCAN+rVV10": {"on_each_member's_sign": {"agree": 2, "disagree": 0}, "on_each_pair's_order": {"agree": 1, "disagree": 0}, "mean_difference": -0.235, "mean_absolute_difference_as_percent_of_the_mean_size": 12.7, "mean_absolute_difference_in_changes_between_members_as_percent_of_their_mean_size": 12.8}}}, {"quantity": "the reaction energy, in eV", "methods_and_checks": ["Plane-wave PAW DFT on slabs in the DFT code, with no zero-point terms. A learned potential proposed the structures, r²SCAN+rVV10 converged them, and any other method is a single point on those. This sort of step missed our check against measurements. Against 6 measured barriers to the desorption of H₂ from Si, Ge and diamond, and of HCl and HBr from Ge, with zero-point terms added and the lowest of our mechanisms for each, r²SCAN+rVV10 was off by 0.33 eV on average (15% of their mean size), and too high in 4. On the same structures the error was 0.34 eV (15%) in HSE06-D3(BJ), 0.43 eV (19%) in rev-vdW-DF2, 0.49 eV (21%) in RPBE. Of 8 differences over 0.3 eV between those cases, r²SCAN+rVV10 had the right sign in 8, and was off by 0.63 eV (39%) on average. Most of the references rest on desorption peaks with an assumed prefactor, and are uncertain by about 15%. The largest misses, on diamond, are each for one mechanism. RPBE has no dispersion term, so can put a state that dispersion binds, as it does a large adsorbed molecule, far too high. The methods' agreement is therefore also counted without it."], "members": [{"member": "H", "r²SCAN+rVV10": 2.05, "HSE06-D3(BJ)": 2.09, "rev-vdW-DF2": 1.91, "RPBE": 1.77}, {"member": "none", "r²SCAN+rVV10": 1.31, "HSE06-D3(BJ)": 1.24, "rev-vdW-DF2": 0.99, "RPBE": 0.82}], "agreement": {"margin": 0.03, "all methods but RPBE": {"on_each_member's_sign": {"agree": 2, "disagree": 0}, "on_each_pair's_order": {"agree": 1, "disagree": 0}}, "all methods": {"on_each_member's_sign": {"agree": 2, "disagree": 0}, "on_each_pair's_order": {"agree": 1, "disagree": 0}}, "HSE06-D3(BJ) against r²SCAN+rVV10": {"on_each_member's_sign": {"agree": 2, "disagree": 0}, "on_each_pair's_order": {"agree": 1, "disagree": 0}, "mean_difference": -0.015, "mean_absolute_difference_as_percent_of_the_mean_size": 3.3, "mean_absolute_difference_in_changes_between_members_as_percent_of_their_mean_size": 14.9}, "rev-vdW-DF2 against r²SCAN+rVV10": {"on_each_member's_sign": {"agree": 2, "disagree": 0}, "on_each_pair's_order": {"agree": 1, "disagree": 0}, "mean_difference": -0.23, "mean_absolute_difference_as_percent_of_the_mean_size": 13.7, "mean_absolute_difference_in_changes_between_members_as_percent_of_their_mean_size": 24.3}, "RPBE against r²SCAN+rVV10": {"on_each_member's_sign": {"agree": 2, "disagree": 0}, "on_each_pair's_order": {"agree": 1, "disagree": 0}, "mean_difference": -0.385, "mean_absolute_difference_as_percent_of_the_mean_size": 22.9, "mean_absolute_difference_in_changes_between_members_as_percent_of_their_mean_size": 28.4}}}]}